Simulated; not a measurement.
{"formula": "Mg3Ir", "space_group": "P6_3cm", "property": "plasma frequency and Fermi velocity", "method": {"name": "r²SCAN", "program": "The DFT code and BoltzTraP2 26.3.1", "known_error": "In our tests on 28 metals, its plasma frequencies missed the measured ones by 13% in the median and were mostly too high, most of all in the magnets Fe and FeSn, at 1.7 and 2.6 times the measured."}, "notes": ["BoltzTraP2 interpolated the bands from 13464 irreducible k-points. The sums over the Fermi surface are at 300 K, without spin–orbit coupling. The plasma frequency is Drude's, unscreened. All electrons are taken to have one mean free path λ, which isn't calculated. Correlations that make electrons heavier are left out."], "values": {"plasma_frequency_eV": 4.43, "rms_fermi_velocity_1e5_m_per_s": 6.44, "resistivity_times_mean_free_path_1e-16_ohm_m2": 17.6, "lowest_plasma_frequency_eV": 4.39, "highest_plasma_frequency_eV": 4.44, "resistivity_times_mean_free_path_along_best_axis_1e-16_ohm_m2": 17.0, "resistivity_times_mean_free_path_along_worst_axis_1e-16_ohm_m2": 17.9}, "structure": {"cell": {"a": 7.856, "c": 8.204}, "sites": [["Mg", "2a", 0, 0, 0], ["Mg", "4b", "1/3", "2/3", 0.1095], ["Mg", "6c", 0.2872, 0, 0.2368], ["Mg", "6c", 0.3714, 0, 0.8961], ["Ir", "6c", 0.3282, 0, 0.567]], "relaxed_in": "r²SCAN", "starting_structure": "a calculated one from the Materials Project"}, "ground_state": {"method": "r²SCAN", "program": "dft", "energy_above_hull_meV_per_atom": 0, "magnetic_order": "none"}, "notes_on_the_results": {"notes": ["The plasma frequency is 4.44 eV in the ab plane and 4.39 along c, with a root mean square of 4.43.", "The resistivity times λ is 17.9 × 10⁻¹⁶ Ω m² in the ab plane and 17.0 along c, with a harmonic mean of 17.6."]}, "run_times": {"this_property": ["r²SCAN single point with band energies, 36 runs (24 atoms, 5×5×5 k-mesh): from 20 s (bands at 28 k-points) to 2.8 min (bands at 897 k-points) on 16 vCPUs (AMD EPYC), summing to 65 min.", "BoltzTraP2, band interpolation and Boltzmann transport, 6 runs (24 atoms): from 4 s (8 bands, 28 irreducible k-points) to 39 s (9 bands, 1,836 irreducible k-points) on 4 vCPUs (AMD EPYC), summing to 74 s.", "BoltzTraP2, band interpolation and Boltzmann transport, 2 runs (24 atoms, 9 bands): 2.8 min (4,784 irreducible k-points) and 24 min (13,464 irreducible k-points) on 32 vCPUs.", "Together these used 32 vCPU-hours."]}}